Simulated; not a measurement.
{"material": "amorphous Ga₂O₃ on 4H-SiC", "family": "amorphous insulators on GaN and silicon carbide", "design": {"channel": "4H-SiC", "host": "Ga", "guest": null, "share": 0.1, "nitrogen": 0}, "what": "one periodic stack of amorphous Ga₂O₃ and 4H-SiC(0001), with two interfaces", "formula": "Ga46C120H24O81Si120", "method": "Quenched from the melt with the learned potential PET-MAD, and partly relaxed in r²SCAN with the channel's inner planes held. The barriers use this stack's line-up, HSE06 edges for the channel, and dielectric-dependent PBE0 edges for the vibrating glass. The channel is two mirrored halves, whose backs are capped with hydrogen and face each other across a gap.", "check_against_measurements": {"summary": "Barriers for holes were compared with 18 photoemission values from three groups, mostly of simple oxides on GaN. A change of insulator within one group's values was 0.63 eV off, against 1.03 eV for predicting no change, but among the metal oxides alone it was hardly better than predicting no change. Barriers for electrons failed the same check (1.6 eV off, no better than no change), and oxynitrides, the interface's own dipole and the other properties are unchecked.", "properties": {"barrier for holes": {"bar": "missed, with an error in a change of 0.63 eV, where 0.5 was allowed and predicting no change gives 1.03", "least_change_taken_as_resolved": "0.65 eV"}}, "failed": {"barrier for electrons": "an error in a change of 1.63 eV, against a bar of 0.50 and 1.60 for predicting no change"}}, "known_limit": "Against 12 measured cases on GaN and SiC, ten of this method's conduction edges were within about 0.8 eV, as often high as low. MgO's was about 3 eV too low, and that of an oxide of Al and Ti 1.5 eV too high. So a change in the barrier for electrons between insulators was no better than predicting none.", "caveats": ["By our own rule, a cell is partly crystallised if its cations' strongest Bragg peak is over half a perfect crystal's. Glassy ones have 0.15 to 0.4 of it, and some lie between.", "The hybrid's gaps of these glasses can miss those of real films by about 2 eV either way. Silica's is 9.9 eV against a measured 8.9 (Afanas'ev and Stesmans, 2000), and MgO's barriers on GaN are 2.3 eV for holes and 0.1 for electrons, against a measured 1.2 and 2.8 (Supardan and colleagues, 2019)."], "quench_ps": 13.8, "partly_crystallised": false, "strongest_bragg_peak_of_the_cations": 0.482, "barriers_ev": {"electrons": -1.343, "holes": 2.892}, "r2scan_gap_at_one_k_point_ev": 1.261, "largest_force_left_ev_angstrom": 0.438, "structure_from_learned_potential": {"lattice_angstrom": [[9.228, 5.328, 0.0], [-9.228, 5.328, 0.0], [0.0, 0.0, 45.073]], "sites_fractional": [["Si", 0.0046, 0.5088, 0.6074], ["Si", 0.1693, 0.8407, 0.6073], ["Si", 0.0016, 0.0063, 0.6072], ["Si", 0.1705, 0.3399, 0.608], ["Si", 0.3361, 0.6764, 0.6082], ["Si", 0.3353, 0.1738, 0.6083], ["Si", 0.5079, 0.5119, 0.61], ["Si", 0.6677, 0.8417, 0.608], ["Si", 0.5005, 0.0073, 0.6084], ["Si", 0.6728, 0.3438, 0.6097], ["Si", 0.8382, 0.6755, 0.608], ["Si", 0.837, 0.1738, 0.6088], ["C", 0.1695, 0.6737, 0.5935], ["C", 0.3353, 0.0072, 0.5938], ["C", 0.169, 0.173, 0.5938], ["C", 0.3377, 0.5079, 0.5951], ["C", 0.5021, 0.8408, 0.5938], ["C", 0.5036, 0.341, 0.5954], ["C", 0.6721, 0.6762, 0.5943], ["C", 0.8347, 0.0067, 0.5941], ["C", 0.6695, 0.1738, 0.5952], ["C", 0.8377, 0.5085, 0.5941], ["C", 0.0027, 0.8399, 0.5936], ["C", 0.0029, 0.3402, 0.5943], ["Si", 0.1671, 0.6676, 0.552], ["Si", 0.3337, 0.0013, 0.5522], ["Si", 0.1672, 0.1677, 0.5522], ["Si", 0.3343, 0.5013, 0.5529], ["Si", 0.5003, 0.8345, 0.5522], ["Si", 0.5006, 0.3347, 0.5531], ["Si", 0.6675, 0.6681, 0.5525], ["Si", 0.8332, 0.001, 0.5523], ["Si", 0.667, 0.1679, 0.5529], ["Si", 0.8338, 0.5013, 0.5523], ["Si", 0.0001, 0.834, 0.552], ["Si", 0.0002, 0.3343, 0.5524], ["C", 0.1667, 0.5, 0.5383], ["C", 0.3333, 0.8333, 0.5383], ["C", 0.1667, 1.0, 0.5383], ["C", 0.3333, 0.3333, 0.5383], ["C", 0.5, 0.6667, 0.5383], ["C", 0.5, 0.1667, 0.5383], ["C", 0.6667, 0.5, 0.5383], ["C", 0.8333, 0.8333, 0.5383], ["C", 0.6667, 1.0, 0.5383], ["C", 0.8333, 0.3333, 0.5383], ["C", 0.0, 0.6667, 0.5383], ["C", 0.0, 0.1667, 0.5383], ["Si", 0.1667, 0.5, 0.4963], ["Si", 0.3333, 0.8333, 0.4963], ["Si", 0.1667, 1.0, 0.4963], ["Si", 0.3333, 0.3333, 0.4963], ["Si", 0.5, 0.6667, 0.4963], ["Si", 0.5, 0.1667, 0.4963], ["Si", 0.6667, 0.5, 0.4963], ["Si", 0.8333, 0.8333, 0.4963], ["Si", 0.6667, 1.0, 0.4963], ["Si", 0.8333, 0.3333, 0.4963], ["Si", 0.0, 0.6667, 0.4963], ["Si", 0.0, 0.1667, 0.4963], ["C", 0.1667, 0.6667, 0.4823], ["C", 0.3333, 0.0, 0.4823], ["C", 0.1667, 0.1667, 0.4823], ["C", 0.3333, 0.5, 0.4823], ["C", 0.5, 0.8333, 0.4823], ["C", 0.5, 0.3333, 0.4823], ["C", 0.6667, 0.6667, 0.4823], ["C", 0.8333, 0.0, 0.4823], ["C", 0.6667, 0.1667, 0.4823], ["C", 0.8333, 0.5, 0.4823], ["C", 0.0, 0.8333, 0.4823], ["C", 0.0, 0.3333, 0.4823], ["Si", 0.1667, 0.6667, 0.4404], ["Si", 0.3333, 0.0, 0.4404], ["Si", 0.1667, 0.1667, 0.4404], ["Si", 0.3333, 0.5, 0.4404], ["Si", 0.5, 0.8333, 0.4404], ["Si", 0.5, 0.3333, 0.4404], ["Si", 0.6667, 0.6667, 0.4404], ["Si", 0.8333, 0.0, 0.4404], ["Si", 0.6667, 0.1667, 0.4404], ["Si", 0.8333, 0.5, 0.4404], ["Si", 0.0, 0.8333, 0.4404], ["Si", 0.0, 0.3333, 0.4404], ["C", 1.0, 0.5, 0.4266], ["C", 0.1667, 0.8333, 0.4266], ["C", 0.0, 0.0, 0.4266], ["C", 0.1667, 0.3333, 0.4266], ["C", 0.3333, 0.6667, 0.4266], ["C", 0.3333, 0.1667, 0.4266], ["C", 0.5, 0.5, 0.4266], ["C", 0.6667, 0.8333, 0.4266], ["C", 0.5, 1.0, 0.4266], ["C", 0.6667, 0.3333, 0.4266], ["C", 0.8333, 0.6667, 0.4266], ["C", 0.8333, 0.1667, 0.4266], ["Si", 1.0, 0.5, 0.3846], ["Si", 0.1667, 0.8333, 0.3846], ["Si", 0.0, 0.0, 0.3846], ["Si", 0.1667, 0.3333, 0.3846], ["Si", 0.3333, 0.6667, 0.3846], ["Si", 0.3333, 0.1667, 0.3846], ["Si", 0.5, 0.5, 0.3846], ["Si", 0.6667, 0.8333, 0.3846], ["Si", 0.5, 1.0, 0.3846], ["Si", 0.6667, 0.3333, 0.3846], ["Si", 0.8333, 0.6667, 0.3846], ["Si", 0.8333, 0.1667, 0.3846], ["C", 0.1667, 0.6667, 0.3706], ["C", 0.3333, 0.0, 0.3706], ["C", 0.1667, 0.1667, 0.3706], ["C", 0.3333, 0.5, 0.3706], ["C", 0.5, 0.8333, 0.3706], ["C", 0.5, 0.3333, 0.3706], ["C", 0.6667, 0.6667, 0.3706], ["C", 0.8333, 0.0, 0.3706], ["C", 0.6667, 0.1667, 0.3706], ["C", 0.8333, 0.5, 0.3706], ["C", 0.0, 0.8333, 0.3706], ["C", 0.0, 0.3333, 0.3706], ["H", 0.1667, 0.6667, 0.3468], ["H", 0.3333, 0.0, 0.3468], ["H", 0.1667, 0.1667, 0.3468], ["H", 0.3333, 0.5, 0.3468], ["H", 0.5, 0.8333, 0.3468], ["H", 0.5, 0.3333, 0.3468], ["H", 0.6667, 0.6667, 0.3468], ["H", 0.8333, 0.0, 0.3468], ["H", 0.6667, 0.1667, 0.3468], ["H", 0.8333, 0.5, 0.3468], ["H", 0.0, 0.8333, 0.3468], ["H", 0.0, 0.3333, 0.3468], ["Si", 0.9974, 0.4983, 0.9989], ["Si", 0.1645, 0.8327, 0.0006], ["Si", 0.9958, 0.9952, 0.9992], ["Si", 0.1615, 0.3308, 0.0006], ["Si", 0.3293, 0.6671, 0.9998], ["Si", 0.3261, 0.1652, 0.9976], ["Si", 0.4969, 0.4998, 0.9997], ["Si", 0.6639, 0.8281, 0.9985], ["Si", 0.4963, 0.9971, 0.0016], ["Si", 0.6596, 0.3279, 0.9986], ["Si", 0.8279, 0.6628, 0.9988], ["Si", 0.8278, 0.1634, 0.0009], ["C", 0.1635, 0.6652, 0.0138], ["C", 0.3311, 0.002, 0.0139], ["C", 0.1618, 0.1638, 0.0134], ["C", 0.3289, 0.4994, 0.0136], ["C", 0.4982, 0.8304, 0.0138], ["C", 0.4939, 0.3307, 0.0126], ["C", 0.6632, 0.6643, 0.0142], ["C", 0.8297, 0.9965, 0.0131], ["C", 0.6628, 0.1641, 0.0146], ["C", 0.829, 0.4963, 0.0126], ["C", 0.9963, 0.8304, 0.0139], ["C", 0.9957, 0.3309, 0.0141], ["Si", 0.166, 0.6662, 0.0556], ["Si", 0.333, 0.0012, 0.0556], ["Si", 0.166, 0.1659, 0.0555], ["Si", 0.3327, 0.5002, 0.0556], ["Si", 0.5, 0.8325, 0.0557], ["Si", 0.4988, 0.3326, 0.055], ["Si", 0.6662, 0.6663, 0.0556], ["Si", 0.8327, 0.999, 0.0554], ["Si", 0.6662, 0.1666, 0.056], ["Si", 0.8325, 0.4995, 0.0549], ["Si", 0.9991, 0.8327, 0.0555], ["Si", 0.9992, 0.3331, 0.0558], ["C", 0.1667, 0.5, 0.0697], ["C", 0.3333, 0.8333, 0.0697], ["C", 0.1667, 1.0, 0.0697], ["C", 0.3333, 0.3333, 0.0697], ["C", 0.5, 0.6667, 0.0697], ["C", 0.5, 0.1667, 0.0697], ["C", 0.6667, 0.5, 0.0697], ["C", 0.8333, 0.8333, 0.0697], ["C", 0.6667, 1.0, 0.0697], ["C", 0.8333, 0.3333, 0.0697], ["C", 0.0, 0.6667, 0.0697], ["C", 0.0, 0.1667, 0.0697], ["Si", 0.1667, 0.5, 0.1117], ["Si", 0.3333, 0.8333, 0.1117], ["Si", 0.1667, 1.0, 0.1117], ["Si", 0.3333, 0.3333, 0.1117], ["Si", 0.5, 0.6667, 0.1117], ["Si", 0.5, 0.1667, 0.1117], ["Si", 0.6667, 0.5, 0.1117], ["Si", 0.8333, 0.8333, 0.1117], ["Si", 0.6667, 1.0, 0.1117], ["Si", 0.8333, 0.3333, 0.1117], ["Si", 0.0, 0.6667, 0.1117], ["Si", 0.0, 0.1667, 0.1117], ["C", 0.1667, 0.6667, 0.1257], ["C", 0.3333, 0.0, 0.1257], ["C", 0.1667, 0.1667, 0.1257], ["C", 0.3333, 0.5, 0.1257], ["C", 0.5, 0.8333, 0.1257], ["C", 0.5, 0.3333, 0.1257], ["C", 0.6667, 0.6667, 0.1257], ["C", 0.8333, 0.0, 0.1257], ["C", 0.6667, 0.1667, 0.1257], ["C", 0.8333, 0.5, 0.1257], ["C", 0.0, 0.8333, 0.1257], ["C", 0.0, 0.3333, 0.1257], ["Si", 0.1667, 0.6667, 0.1676], ["Si", 0.3333, 0.0, 0.1676], ["Si", 0.1667, 0.1667, 0.1676], ["Si", 0.3333, 0.5, 0.1676], ["Si", 0.5, 0.8333, 0.1676], ["Si", 0.5, 0.3333, 0.1676], ["Si", 0.6667, 0.6667, 0.1676], ["Si", 0.8333, 0.0, 0.1676], ["Si", 0.6667, 0.1667, 0.1676], ["Si", 0.8333, 0.5, 0.1676], ["Si", 0.0, 0.8333, 0.1676], ["Si", 0.0, 0.3333, 0.1676], ["C", 1.0, 0.5, 0.1814], ["C", 0.1667, 0.8333, 0.1814], ["C", 0.0, 0.0, 0.1814], ["C", 0.1667, 0.3333, 0.1814], ["C", 0.3333, 0.6667, 0.1814], ["C", 0.3333, 0.1667, 0.1814], ["C", 0.5, 0.5, 0.1814], ["C", 0.6667, 0.8333, 0.1814], ["C", 0.5, 1.0, 0.1814], ["C", 0.6667, 0.3333, 0.1814], ["C", 0.8333, 0.6667, 0.1814], ["C", 0.8333, 0.1667, 0.1814], ["Si", 1.0, 0.5, 0.2234], ["Si", 0.1667, 0.8333, 0.2234], ["Si", 0.0, 0.0, 0.2234], ["Si", 0.1667, 0.3333, 0.2234], ["Si", 0.3333, 0.6667, 0.2234], ["Si", 0.3333, 0.1667, 0.2234], ["Si", 0.5, 0.5, 0.2234], ["Si", 0.6667, 0.8333, 0.2234], ["Si", 0.5, 1.0, 0.2234], ["Si", 0.6667, 0.3333, 0.2234], ["Si", 0.8333, 0.6667, 0.2234], ["Si", 0.8333, 0.1667, 0.2234], ["C", 0.1667, 0.6667, 0.2374], ["C", 0.3333, 0.0, 0.2374], ["C", 0.1667, 0.1667, 0.2374], ["C", 0.3333, 0.5, 0.2374], ["C", 0.5, 0.8333, 0.2374], ["C", 0.5, 0.3333, 0.2374], ["C", 0.6667, 0.6667, 0.2374], ["C", 0.8333, 0.0, 0.2374], ["C", 0.6667, 0.1667, 0.2374], ["C", 0.8333, 0.5, 0.2374], ["C", 0.0, 0.8333, 0.2374], ["C", 0.0, 0.3333, 0.2374], ["H", 0.1667, 0.6667, 0.2612], ["H", 0.3333, 0.0, 0.2612], ["H", 0.1667, 0.1667, 0.2612], ["H", 0.3333, 0.5, 0.2612], ["H", 0.5, 0.8333, 0.2612], ["H", 0.5, 0.3333, 0.2612], ["H", 0.6667, 0.6667, 0.2612], ["H", 0.8333, 0.0, 0.2612], ["H", 0.6667, 0.1667, 0.2612], ["H", 0.8333, 0.5, 0.2612], ["H", 0.0, 0.8333, 0.2612], ["H", 0.0, 0.3333, 0.2612], ["O", 0.3465, 0.4376, 0.9129], ["Ga", 0.3528, 0.4734, 0.873], ["Ga", 0.8644, 0.2635, 0.8143], ["Ga", 0.828, 0.5082, 0.6698], ["Ga", 0.1648, 0.9658, 0.939], ["O", 0.3595, 0.523, 0.7458], ["O", 0.4517, 0.8119, 0.7891], ["O", 0.8707, 0.2921, 0.8554], ["O", 0.3877, 0.0563, 0.8447], ["O", 0.0133, 0.5169, 0.6444], ["O", 0.1823, 0.8009, 0.7986], ["O", 0.6551, 0.4758, 0.8408], ["O", 0.1764, 0.5247, 0.6908], ["Ga", 0.7959, 0.4986, 0.8133], ["Ga", 0.0786, 0.6026, 0.7779], ["O", 0.0251, 0.4024, 0.7603], ["Ga", 0.5806, 0.901, 0.8198], ["O", 0.1668, 0.4371, 0.8593], ["Ga", 0.4329, 0.5997, 0.9404], ["Ga", 0.0232, 0.3583, 0.6701], ["O", 0.8852, 0.3919, 0.6923], ["Ga", 0.2004, 0.9012, 0.8345], ["O", 0.0176, 0.1943, 0.6887], ["O", 0.3376, 0.6792, 0.9627], ["O", 0.1667, 0.0187, 0.6879], ["O", 0.7084, 0.2682, 0.7389], ["O", 0.0261, 0.2297, 0.8061], ["Ga", 0.2168, 0.2594, 0.9329], ["O", 0.2113, 0.233, 0.7632], ["O", 0.0241, 0.7044, 0.6903], ["Ga", 0.6203, 0.6204, 0.8252], ["Ga", 0.6549, 0.6813, 0.6722], ["Ga", 0.1835, 0.6904, 0.6708], ["O", 0.8208, 0.6663, 0.9631], ["O", 0.6603, 0.8495, 0.6448], ["Ga", 0.0362, 0.2348, 0.7615], ["O", 0.4864, 0.0023, 0.6446], ["O", 0.6639, 0.7494, 0.7509], ["O", 0.7291, 0.3109, 0.8003], ["Ga", 0.8299, 0.8202, 0.9426], ["Ga", 0.187, 0.1969, 0.6727], ["O", 0.9932, 0.983, 0.9624], ["Ga", 0.3406, 0.5271, 0.7043], ["O", 0.1807, 0.8409, 0.965], ["O", 0.9155, 0.5684, 0.7521], ["O", 0.6438, 0.3054, 0.9632], ["Ga", 0.6549, 0.1639, 0.9426], ["Ga", 0.8351, 0.0397, 0.6746], ["Ga", 0.0855, 0.7585, 0.8906], ["O", 0.2041, 0.7071, 0.7468], ["O", 0.8526, 0.1804, 0.6452], ["O", 0.9864, 0.8229, 0.9169], ["O", 0.1504, 0.3284, 0.964], ["Ga", 0.8965, 0.4031, 0.7324], ["O", 0.548, 0.0293, 0.913], ["O", 0.5016, 0.9954, 0.9652], ["O", 0.1647, 0.8411, 0.6438], ["Ga", 0.0002, 0.8609, 0.6701], ["Ga", 0.5207, 0.3621, 0.7035], ["O", 0.5614, 0.9272, 0.8592], ["O", 0.5666, 0.4185, 0.7463], ["Ga", 0.6051, 0.8116, 0.8846], ["O", 0.8484, 0.6834, 0.6455], ["O", 0.3388, 0.8606, 0.6899], ["O", 0.789, 0.879, 0.9013], ["O", 0.8803, 0.1022, 0.7405], ["Ga", 0.3932, 0.8574, 0.935], ["O", 0.5291, 0.5359, 0.6452], ["Ga", 0.7503, 0.6203, 0.7523], ["Ga", 0.486, 0.2715, 0.8385], ["Ga", 0.1451, 0.0364, 0.774], ["Ga", 0.8388, 0.9148, 0.7389], ["O", 0.4676, 0.5473, 0.7977], ["O", 0.7091, 0.8242, 0.8255], ["O", 0.693, 0.364, 0.645], ["O", 0.6548, 0.0048, 0.6939], ["O", 0.9476, 0.9604, 0.7787], ["O", 0.4932, 0.0479, 0.7559], ["Ga", 0.1606, 0.2015, 0.8313], ["Ga", 0.5911, 0.1024, 0.7172], ["O", 0.8281, 0.8662, 0.6888], ["Ga", 0.497, 0.8513, 0.6705], ["O", 0.5211, 0.635, 0.8613], ["O", 0.4866, 0.1751, 0.6969], ["O", 0.9547, 0.5544, 0.8797], ["O", 0.3353, 0.6984, 0.6441], ["Ga", 0.4958, 0.0489, 0.8761], ["O", 0.9972, 0.003, 0.6433], ["O", 0.3444, 0.3541, 0.6957], ["O", 0.7472, 0.0663, 0.8068], ["O", 0.5044, 0.6948, 0.6919], ["O", 0.4877, 0.4996, 0.9637], ["O", 0.2972, 0.1562, 0.9606], ["O", 0.5969, 0.2552, 0.8712], ["O", 0.69, 0.5355, 0.6936], ["Ga", 0.0906, 0.5592, 0.8515], ["O", 0.0461, 0.8643, 0.8607], ["O", 0.0068, 0.4927, 0.963], ["O", 0.3254, 0.1677, 0.6448], ["O", 0.3374, 0.3185, 0.849], ["O", 0.0483, 0.2702, 0.9138], ["O", 0.1762, 0.0545, 0.8142], ["O", 0.2604, 0.883, 0.9115], ["Ga", 0.583, 0.2418, 0.7705], ["O", 0.1669, 0.334, 0.6443], ["Ga", 0.3395, 0.0253, 0.6713], ["Ga", 0.9689, 0.3302, 0.9432], ["Ga", 0.9893, 0.962, 0.8877], ["Ga", 0.0023, 0.2634, 0.876], ["O", 0.7669, 0.6295, 0.794], ["Ga", 0.7862, 0.3714, 0.8832], ["Ga", 0.403, 0.3897, 0.7703], ["O", 0.995, 0.1001, 0.8569], ["O", 0.8207, 0.1675, 0.964], ["O", 0.459, 0.2701, 0.7956], ["O", 0.1613, 0.0965, 0.9093], ["O", 0.6678, 0.8191, 0.9619], ["O", 0.2048, 0.9501, 0.748], ["Ga", 0.8727, 0.9917, 0.8118], ["Ga", 0.3252, 0.8817, 0.7677], ["O", 0.8096, 0.2944, 0.9168], ["Ga", 0.0708, 0.7695, 0.73], ["Ga", 0.4856, 0.6824, 0.7679], ["O", 0.9064, 0.785, 0.7352], ["O", 0.461, 0.7418, 0.9131], ["O", 0.9863, 0.5129, 0.8149], ["O", 0.2104, 0.7494, 0.8581]]}, "structure_after_r2scan": {"lattice_angstrom": [[9.228, 5.328, 0.0], [-9.228, 5.328, 0.0], [0.0, 0.0, 45.073]], "sites_fractional": [["Si", 0.0036, 0.5035, 0.6072], ["Si", 0.1688, 0.8356, 0.6068], ["Si", 0.0002, 0.0012, 0.6069], ["Si", 0.1694, 0.3337, 0.608], ["Si", 0.3358, 0.6705, 0.6077], ["Si", 0.3345, 0.168, 0.6083], ["Si", 0.5057, 0.5054, 0.6091], ["Si", 0.6679, 0.8375, 0.6074], ["Si", 0.5, 0.0021, 0.6084], ["Si", 0.6718, 0.3379, 0.6094], ["Si", 0.8366, 0.6703, 0.6075], ["Si", 0.8364, 0.1697, 0.6082], ["C", 0.169, 0.669, 0.5937], ["C", 0.335, 0.0025, 0.5939], ["C", 0.1682, 0.1678, 0.594], ["C", 0.336, 0.5023, 0.595], ["C", 0.5018, 0.8362, 0.5939], ["C", 0.5025, 0.3357, 0.5953], ["C", 0.6708, 0.6716, 0.5942], ["C", 0.8346, 0.0028, 0.5938], ["C", 0.6685, 0.1688, 0.5951], ["C", 0.8369, 0.504, 0.5941], ["C", 0.002, 0.8355, 0.5937], ["C", 0.0028, 0.3363, 0.5943], ["Si", 0.167, 0.6668, 0.5519], ["Si", 0.3338, 0.0007, 0.5521], ["Si", 0.1671, 0.1669, 0.5521], ["Si", 0.3338, 0.5002, 0.5526], ["Si", 0.5003, 0.8339, 0.5521], ["Si", 0.5003, 0.3335, 0.5529], ["Si", 0.6674, 0.6674, 0.5522], ["Si", 0.8332, 0.0004, 0.552], ["Si", 0.6667, 0.1669, 0.5527], ["Si", 0.8338, 0.5006, 0.5522], ["Si", 0.0001, 0.8335, 0.5518], ["Si", 0.0004, 0.3338, 0.5522], ["C", 0.1667, 0.5, 0.5383], ["C", 0.3333, 0.8333, 0.5383], ["C", 0.1667, 1.0, 0.5383], ["C", 0.3333, 0.3333, 0.5383], ["C", 0.5, 0.6667, 0.5383], ["C", 0.5, 0.1667, 0.5383], ["C", 0.6667, 0.5, 0.5383], ["C", 0.8333, 0.8333, 0.5383], ["C", 0.6667, 1.0, 0.5383], ["C", 0.8333, 0.3333, 0.5383], ["C", 0.0, 0.6667, 0.5383], ["C", 0.0, 0.1667, 0.5383], ["Si", 0.1667, 0.5, 0.4963], ["Si", 0.3333, 0.8333, 0.4963], ["Si", 0.1667, 1.0, 0.4963], ["Si", 0.3333, 0.3333, 0.4963], ["Si", 0.5, 0.6667, 0.4963], ["Si", 0.5, 0.1667, 0.4963], ["Si", 0.6667, 0.5, 0.4963], ["Si", 0.8333, 0.8333, 0.4963], ["Si", 0.6667, 1.0, 0.4963], ["Si", 0.8333, 0.3333, 0.4963], ["Si", 0.0, 0.6667, 0.4963], ["Si", 0.0, 0.1667, 0.4963], ["C", 0.1667, 0.6667, 0.4823], ["C", 0.3333, 0.0, 0.4823], ["C", 0.1667, 0.1667, 0.4823], ["C", 0.3333, 0.5, 0.4823], ["C", 0.5, 0.8333, 0.4823], ["C", 0.5, 0.3333, 0.4823], ["C", 0.6667, 0.6667, 0.4823], ["C", 0.8333, 0.0, 0.4823], ["C", 0.6667, 0.1667, 0.4823], ["C", 0.8333, 0.5, 0.4823], ["C", 0.0, 0.8333, 0.4823], ["C", 0.0, 0.3333, 0.4823], ["Si", 0.1667, 0.6667, 0.4404], ["Si", 0.3333, 0.0, 0.4404], ["Si", 0.1667, 0.1667, 0.4404], ["Si", 0.3333, 0.5, 0.4404], ["Si", 0.5, 0.8333, 0.4404], ["Si", 0.5, 0.3333, 0.4404], ["Si", 0.6667, 0.6667, 0.4404], ["Si", 0.8333, 0.0, 0.4404], ["Si", 0.6667, 0.1667, 0.4404], ["Si", 0.8333, 0.5, 0.4404], ["Si", 0.0, 0.8333, 0.4404], ["Si", 0.0, 0.3333, 0.4404], ["C", 1.0, 0.5, 0.4266], ["C", 0.1667, 0.8333, 0.4266], ["C", 0.0, 0.0, 0.4266], ["C", 0.1667, 0.3333, 0.4266], ["C", 0.3333, 0.6667, 0.4266], ["C", 0.3333, 0.1667, 0.4266], ["C", 0.5, 0.5, 0.4266], ["C", 0.6667, 0.8333, 0.4266], ["C", 0.5, 1.0, 0.4266], ["C", 0.6667, 0.3333, 0.4266], ["C", 0.8333, 0.6667, 0.4266], ["C", 0.8333, 0.1667, 0.4266], ["Si", 1.0, 0.5, 0.3846], ["Si", 0.1667, 0.8333, 0.3846], ["Si", 0.0, 0.0, 0.3846], ["Si", 0.1667, 0.3333, 0.3846], ["Si", 0.3333, 0.6667, 0.3846], ["Si", 0.3333, 0.1667, 0.3846], ["Si", 0.5, 0.5, 0.3846], ["Si", 0.6667, 0.8333, 0.3846], ["Si", 0.5, 1.0, 0.3846], ["Si", 0.6667, 0.3333, 0.3846], ["Si", 0.8333, 0.6667, 0.3846], ["Si", 0.8333, 0.1667, 0.3846], ["C", 0.1667, 0.6667, 0.3706], ["C", 0.3333, 0.0, 0.3706], ["C", 0.1667, 0.1667, 0.3706], ["C", 0.3333, 0.5, 0.3706], ["C", 0.5, 0.8333, 0.3706], ["C", 0.5, 0.3333, 0.3706], ["C", 0.6667, 0.6667, 0.3706], ["C", 0.8333, 0.0, 0.3706], ["C", 0.6667, 0.1667, 0.3706], ["C", 0.8333, 0.5, 0.3706], ["C", 0.0, 0.8333, 0.3706], ["C", 0.0, 0.3333, 0.3706], ["H", 0.1667, 0.6667, 0.3468], ["H", 0.3333, 0.0, 0.3468], ["H", 0.1667, 0.1667, 0.3468], ["H", 0.3333, 0.5, 0.3468], ["H", 0.5, 0.8333, 0.3468], ["H", 0.5, 0.3333, 0.3468], ["H", 0.6667, 0.6667, 0.3468], ["H", 0.8333, 0.0, 0.3468], ["H", 0.6667, 0.1667, 0.3468], ["H", 0.8333, 0.5, 0.3468], ["H", 0.0, 0.8333, 0.3468], ["H", 0.0, 0.3333, 0.3468], ["Si", 0.9992, 0.4975, 0.999], ["Si", 0.1673, 0.8307, 0.0007], ["Si", 0.9956, 0.9934, 0.0], ["Si", 0.1643, 0.3315, 0.0011], ["Si", 0.3316, 0.6657, 0.0001], ["Si", 0.3268, 0.164, 0.9986], ["Si", 0.4991, 0.4986, 0.0002], ["Si", 0.664, 0.8297, 0.9999], ["Si", 0.4974, 0.997, 0.0017], ["Si", 0.6606, 0.3257, 0.9986], ["Si", 0.8292, 0.6627, 0.9989], ["Si", 0.8301, 0.1632, 0.0019], ["C", 0.1652, 0.6637, 0.0137], ["C", 0.332, 0.0007, 0.014], ["C", 0.1618, 0.163, 0.0136], ["C", 0.3314, 0.499, 0.0138], ["C", 0.4978, 0.8303, 0.0141], ["C", 0.4958, 0.3298, 0.0129], ["C", 0.6647, 0.6645, 0.0143], ["C", 0.8313, 0.9965, 0.0138], ["C", 0.6642, 0.1632, 0.0149], ["C", 0.8301, 0.4958, 0.0122], ["C", 0.9984, 0.8294, 0.0138], ["C", 0.9979, 0.331, 0.0143], ["Si", 0.1662, 0.6659, 0.0557], ["Si", 0.3332, 0.0009, 0.0558], ["Si", 0.1657, 0.1657, 0.0557], ["Si", 0.3331, 0.5002, 0.0558], ["Si", 0.4997, 0.8324, 0.0559], ["Si", 0.4992, 0.3324, 0.0552], ["Si", 0.6664, 0.6662, 0.0557], ["Si", 0.8331, 0.9991, 0.0559], ["Si", 0.6662, 0.1663, 0.0561], ["Si", 0.8326, 0.4992, 0.0549], ["Si", 0.9996, 0.8324, 0.0556], ["Si", 0.9996, 0.3331, 0.056], ["C", 0.1667, 0.5, 0.0697], ["C", 0.3333, 0.8333, 0.0697], ["C", 0.1667, 1.0, 0.0697], ["C", 0.3333, 0.3333, 0.0697], ["C", 0.5, 0.6667, 0.0697], ["C", 0.5, 0.1667, 0.0697], ["C", 0.6667, 0.5, 0.0697], ["C", 0.8333, 0.8333, 0.0697], ["C", 0.6667, 1.0, 0.0697], ["C", 0.8333, 0.3333, 0.0697], ["C", 0.0, 0.6667, 0.0697], ["C", 0.0, 0.1667, 0.0697], ["Si", 0.1667, 0.5, 0.1117], ["Si", 0.3333, 0.8333, 0.1117], ["Si", 0.1667, 1.0, 0.1117], ["Si", 0.3333, 0.3333, 0.1117], ["Si", 0.5, 0.6667, 0.1117], ["Si", 0.5, 0.1667, 0.1117], ["Si", 0.6667, 0.5, 0.1117], ["Si", 0.8333, 0.8333, 0.1117], ["Si", 0.6667, 1.0, 0.1117], ["Si", 0.8333, 0.3333, 0.1117], ["Si", 0.0, 0.6667, 0.1117], ["Si", 0.0, 0.1667, 0.1117], ["C", 0.1667, 0.6667, 0.1257], ["C", 0.3333, 0.0, 0.1257], ["C", 0.1667, 0.1667, 0.1257], ["C", 0.3333, 0.5, 0.1257], ["C", 0.5, 0.8333, 0.1257], ["C", 0.5, 0.3333, 0.1257], ["C", 0.6667, 0.6667, 0.1257], ["C", 0.8333, 0.0, 0.1257], ["C", 0.6667, 0.1667, 0.1257], ["C", 0.8333, 0.5, 0.1257], ["C", 0.0, 0.8333, 0.1257], ["C", 0.0, 0.3333, 0.1257], ["Si", 0.1667, 0.6667, 0.1676], ["Si", 0.3333, 0.0, 0.1676], ["Si", 0.1667, 0.1667, 0.1676], ["Si", 0.3333, 0.5, 0.1676], ["Si", 0.5, 0.8333, 0.1676], ["Si", 0.5, 0.3333, 0.1676], ["Si", 0.6667, 0.6667, 0.1676], ["Si", 0.8333, 0.0, 0.1676], ["Si", 0.6667, 0.1667, 0.1676], ["Si", 0.8333, 0.5, 0.1676], ["Si", 0.0, 0.8333, 0.1676], ["Si", 0.0, 0.3333, 0.1676], ["C", 1.0, 0.5, 0.1814], ["C", 0.1667, 0.8333, 0.1814], ["C", 0.0, 0.0, 0.1814], ["C", 0.1667, 0.3333, 0.1814], ["C", 0.3333, 0.6667, 0.1814], ["C", 0.3333, 0.1667, 0.1814], ["C", 0.5, 0.5, 0.1814], ["C", 0.6667, 0.8333, 0.1814], ["C", 0.5, 1.0, 0.1814], ["C", 0.6667, 0.3333, 0.1814], ["C", 0.8333, 0.6667, 0.1814], ["C", 0.8333, 0.1667, 0.1814], ["Si", 1.0, 0.5, 0.2234], ["Si", 0.1667, 0.8333, 0.2234], ["Si", 0.0, 0.0, 0.2234], ["Si", 0.1667, 0.3333, 0.2234], ["Si", 0.3333, 0.6667, 0.2234], ["Si", 0.3333, 0.1667, 0.2234], ["Si", 0.5, 0.5, 0.2234], ["Si", 0.6667, 0.8333, 0.2234], ["Si", 0.5, 1.0, 0.2234], ["Si", 0.6667, 0.3333, 0.2234], ["Si", 0.8333, 0.6667, 0.2234], ["Si", 0.8333, 0.1667, 0.2234], ["C", 0.1667, 0.6667, 0.2374], ["C", 0.3333, 0.0, 0.2374], ["C", 0.1667, 0.1667, 0.2374], ["C", 0.3333, 0.5, 0.2374], ["C", 0.5, 0.8333, 0.2374], ["C", 0.5, 0.3333, 0.2374], ["C", 0.6667, 0.6667, 0.2374], ["C", 0.8333, 0.0, 0.2374], ["C", 0.6667, 0.1667, 0.2374], ["C", 0.8333, 0.5, 0.2374], ["C", 0.0, 0.8333, 0.2374], ["C", 0.0, 0.3333, 0.2374], ["H", 0.1667, 0.6667, 0.2612], ["H", 0.3333, 0.0, 0.2612], ["H", 0.1667, 0.1667, 0.2612], ["H", 0.3333, 0.5, 0.2612], ["H", 0.5, 0.8333, 0.2612], ["H", 0.5, 0.3333, 0.2612], ["H", 0.6667, 0.6667, 0.2612], ["H", 0.8333, 0.0, 0.2612], ["H", 0.6667, 0.1667, 0.2612], ["H", 0.8333, 0.5, 0.2612], ["H", 0.0, 0.8333, 0.2612], ["H", 0.0, 0.3333, 0.2612], ["O", 0.3357, 0.4055, 0.9128], ["Ga", 0.3445, 0.4273, 0.8722], ["Ga", 0.8502, 0.1856, 0.8182], ["Ga", 0.8323, 0.4913, 0.6693], ["Ga", 0.1499, 0.9549, 0.9431], ["O", 0.3627, 0.4982, 0.7443], ["O", 0.4306, 0.7626, 0.7906], ["O", 0.852, 0.2283, 0.8577], ["O", 0.4037, 0.0095, 0.8418], ["O", 0.0111, 0.5079, 0.6447], ["O", 0.1789, 0.7647, 0.7973], ["O", 0.6423, 0.4227, 0.8405], ["O", 0.1764, 0.5058, 0.6899], ["Ga", 0.8, 0.453, 0.817], ["Ga", 0.0777, 0.5605, 0.7773], ["O", 0.03, 0.367, 0.7574], ["Ga", 0.5589, 0.8497, 0.8221], ["O", 0.159, 0.4037, 0.8615], ["Ga", 0.4051, 0.5603, 0.9406], ["Ga", 0.0197, 0.3384, 0.6698], ["O", 0.8801, 0.3674, 0.6921], ["Ga", 0.2096, 0.8708, 0.8321], ["O", 0.0096, 0.172, 0.6892], ["O", 0.3439, 0.6737, 0.9625], ["O", 0.1635, 0.0016, 0.6876], ["O", 0.7065, 0.2303, 0.741], ["O", 0.027, 0.1996, 0.8064], ["Ga", 0.206, 0.2373, 0.9345], ["O", 0.2155, 0.1983, 0.7627], ["O", 0.0227, 0.6831, 0.6894], ["Ga", 0.6082, 0.5671, 0.8252], ["Ga", 0.6549, 0.6581, 0.6707], ["Ga", 0.1843, 0.6719, 0.6706], ["O", 0.8225, 0.6696, 0.9631], ["O", 0.6661, 0.846, 0.6447], ["Ga", 0.0429, 0.2037, 0.7636], ["O", 0.4846, 0.9917, 0.6447], ["O", 0.6706, 0.7605, 0.757], ["O", 0.7391, 0.2635, 0.8037], ["Ga", 0.8128, 0.8147, 0.9444], ["Ga", 0.1838, 0.1806, 0.6725], ["O", 0.9897, 0.9757, 0.9624], ["Ga", 0.3417, 0.5095, 0.7037], ["O", 0.1849, 0.8353, 0.9649], ["O", 0.9159, 0.5313, 0.7512], ["O", 0.6433, 0.2973, 0.9633], ["Ga", 0.6638, 0.1584, 0.9433], ["Ga", 0.8334, 0.0203, 0.6704], ["Ga", 0.1334, 0.767, 0.8905], ["O", 0.1969, 0.6681, 0.7456], ["O", 0.8532, 0.1727, 0.6447], ["O", 0.0186, 0.802, 0.916], ["O", 0.1626, 0.3359, 0.9642], ["Ga", 0.8935, 0.3639, 0.732], ["O", 0.5944, 0.0118, 0.9141], ["O", 0.5036, 0.9947, 0.9652], ["O", 0.1631, 0.8322, 0.6437], ["Ga", 0.008, 0.8447, 0.6676], ["Ga", 0.5203, 0.3449, 0.7025], ["O", 0.5624, 0.8836, 0.8613], ["O", 0.5702, 0.4073, 0.7436], ["Ga", 0.6085, 0.7669, 0.8849], ["O", 0.8451, 0.6767, 0.6454], ["O", 0.3394, 0.8439, 0.6897], ["O", 0.7946, 0.8404, 0.9023], ["O", 0.8822, 0.0477, 0.7471], ["Ga", 0.4379, 0.8502, 0.9356], ["O", 0.5236, 0.5239, 0.6444], ["Ga", 0.7546, 0.57, 0.7543], ["Ga", 0.4745, 0.2202, 0.8391], ["Ga", 0.1456, 0.9996, 0.774], ["Ga", 0.8292, 0.8726, 0.7297], ["O", 0.4607, 0.4996, 0.7965], ["O", 0.6786, 0.7642, 0.8201], ["O", 0.6931, 0.3523, 0.6448], ["O", 0.6571, 0.9864, 0.6936], ["O", 0.9579, 0.901, 0.7831], ["O", 0.49, 0.0004, 0.755], ["Ga", 0.1407, 0.1447, 0.8313], ["Ga", 0.5828, 0.0751, 0.7167], ["O", 0.8267, 0.848, 0.6884], ["Ga", 0.4986, 0.8361, 0.6699], ["O", 0.5193, 0.5883, 0.8621], ["O", 0.4837, 0.1555, 0.6976], ["O", 0.9249, 0.5095, 0.8715], ["O", 0.3363, 0.6879, 0.6441], ["Ga", 0.4876, 0.0005, 0.88], ["O", 0.9898, 0.9909, 0.6436], ["O", 0.3437, 0.3359, 0.6944], ["O", 0.7183, 0.0068, 0.8028], ["O", 0.5089, 0.6784, 0.6914], ["O", 0.4947, 0.497, 0.9642], ["O", 0.2922, 0.1495, 0.9619], ["O", 0.578, 0.2083, 0.8739], ["O", 0.6891, 0.515, 0.6914], ["Ga", 0.082, 0.5233, 0.8515], ["O", 0.0771, 0.8567, 0.8607], ["O", 0.0119, 0.4917, 0.9631], ["O", 0.3216, 0.1546, 0.6449], ["O", 0.3264, 0.2725, 0.8482], ["O", 0.0369, 0.2427, 0.9169], ["O", 0.2035, 0.0338, 0.813], ["O", 0.3206, 0.8808, 0.9065], ["Ga", 0.5932, 0.1777, 0.7755], ["O", 0.1618, 0.3194, 0.6445], ["Ga", 0.3392, 0.0105, 0.6708], ["Ga", 0.9711, 0.3282, 0.9438], ["Ga", 0.9992, 0.9322, 0.8883], ["Ga", 0.0005, 0.23, 0.8785], ["O", 0.7612, 0.5749, 0.795], ["Ga", 0.7725, 0.3302, 0.8817], ["Ga", 0.4094, 0.3461, 0.77], ["O", 0.0043, 0.0743, 0.8613], ["O", 0.827, 0.1666, 0.9651], ["O", 0.4735, 0.2328, 0.7937], ["O", 0.1606, 0.0758, 0.9112], ["O", 0.668, 0.8312, 0.9634], ["O", 0.1979, 0.9106, 0.7466], ["Ga", 0.7898, 0.8876, 0.7887], ["Ga", 0.3182, 0.8392, 0.7666], ["O", 0.8151, 0.2965, 0.9181], ["Ga", 0.0608, 0.7311, 0.7299], ["Ga", 0.4774, 0.6436, 0.7691], ["O", 0.8855, 0.7356, 0.7343], ["O", 0.4719, 0.7112, 0.914], ["O", 0.9926, 0.4827, 0.8138], ["O", 0.211, 0.7118, 0.858]]}, "definitions": "The barrier for holes is the channel's valence edge less the insulator's, and that for electrons is the insulator's conduction edge less the channel's. By our own rule, the glass's valence edge passes over one filled level for every 20 anions, which in oxides usually puts it 0.2 to 0.7 eV under the highest, and with nitrogen can put it further. Its conduction edge passes over up to as many empty levels that are spread over fewer than ten atoms.", "run_times": ["r²SCAN and HSE06 on the channel's crystal (8 atoms): 8 s on 16 vCPUs (Intel Xeon).", "melt, quench and vibrations of the glass with PET-MAD, 6 runs (125 atoms): 2,142 to 2,286 s each on 4 vCPUs (AMD EPYC).", "r²SCAN relaxation of the glass in the DFT code, 6 runs (125 atoms): 135 to 645 s each on 16 vCPUs (AMD EPYC, Intel Xeon).", "levels of the glass in the DFT code, once with HSE06 and twice with dielectric-dependent PBE0, 6 runs (125 atoms): 434 to 827 s each on 16 vCPUs (AMD EPYC).", "melt and quench of the insulator on the channel with PET-MAD, 10 runs (295 atoms): 834 to 2,271 s each on 16 vCPUs (AMD EPYC, Intel Xeon).", "r²SCAN relaxation of the stack in the DFT code, 10 runs (391 atoms): 189 to 667 s each on 16 vCPUs (AMD EPYC, Intel Xeon)."]}